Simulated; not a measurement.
{"formula": "ZnGa12Al6", "space_group": "R-3", "property": "orbital make-up of the electronic states", "method": {"name": "r²SCAN, with Löwdin's projections of the states", "program": "our DFT code", "known_error": "In our tests on 61 crystals, our DFT code and VASP agreed within 0.05 eV on a centre and 1 point on a share nine times in ten, but another choice of orbitals often changes a share by 10 to 60% of itself, and typically moves a centre by 0.1 eV, or by 0.3 for an early metal's d and 0.7 for a metal's p."}, "notes": ["Our DFT code projects the states on free atoms' orbitals, made orthogonal by Löwdin's method, and our own script averages over energy, so counts and shares are approximate.", "A shell's centre is the mean energy of the middle 80% of its filled states, over all its element's atoms, and its marks are the means around their 10% and 90% points. Its count includes its share of the bonds, so a formally empty shell has one too.", "In our tests against measurement (in arXiv:1505.05245 and arXiv:2007.11150), r²SCAN put the d states of Zn and Cd 1.6 to 3.2 eV too high.", "Energies are from the Fermi level, and states are counted down to −17 eV. A shell may have gaps between its marks, so its centre is a mean and needn't be a level. Weight in a distant band can pull a mark far out, and the centre too.", "Densities of states are of both spins, and are converged to about 5%, except beside narrow peaks and in dips. Those at the Fermi level are averaged over about 0.1 eV, so beside a steep edge they take in its tail.", "The rest of the states lies in shells that aren't named, such as most elements' outer s, or in no orbital, as between the atoms. Most metals' empty p shells aren't projected on, so their neighbours' counts and shares take in part of that weight."], "structure": {"cell": {"a": 10.725, "c": 10.578}, "sites": [["Zn", "3a", 0, 0, 0], ["Ga", "18f", 0.0481, 0.254, 0.9351], ["Ga", "18f", 0.0553, 0.2563, 0.4416], ["Al", "18f", 0.0347, 0.1688, 0.6968]], "relaxed_in": "r²SCAN", "starting_structure": "a calculated one from the Alexandria database"}, "values": {"filled_shells": {"Zn 3d": {"electrons_per_atom": 9.9, "centre_eV": -7.88, "lower_mark_eV": -8.2, "upper_mark_eV": -7.6}, "Ga 4s": {"electrons_per_atom": 1.2, "centre_eV": -5.98, "lower_mark_eV": -10.1, "upper_mark_eV": -1.2}, "Ga 4p": {"electrons_per_atom": 2.0, "centre_eV": -3.94, "lower_mark_eV": -8.8, "upper_mark_eV": -0.7}, "Al 3p": {"electrons_per_atom": 2.0, "centre_eV": -4.33, "lower_mark_eV": -9.1, "upper_mark_eV": -0.9}}, "states_at_the_fermi_level_per_eV_per_atom": 0.39, "mean_states_per_eV_per_atom_in_ranges_from_the_fermi_level": {"−1.5 to 0 eV": 0.35, "−0.3 to 0 eV": 0.37, "0 to 0.3 eV": 0.35, "0 to 1.5 eV": 0.36}, "shares_at_the_fermi_level_percent": {"Ga 4p": 51, "Al 3p": 19, "Ga 4s": 18, "the rest": 12}, "states_at_the_fermi_level_per_eV_per_atom_of_its_element": {"Zn 3d": 0.017, "Ga 4s": 0.11, "Ga 4p": 0.31, "Al 3p": 0.23}}, "ground_state": {"method": "r²SCAN", "program": "our DFT code", "energy_above_hull_meV_per_atom": 95, "magnetic_order": "none"}, "notes_on_the_results": {"notes": ["Within 1.5 eV of the Fermi level the density of states, per eV and atom and averaged over about 0.1 eV, is highest (0.42) at the lower end of that range. Within 1.5 eV of the Fermi level it is lowest (0.31) at −1.30 eV."]}, "run_times": {"this_property": ["Our DFT code, r²SCAN single point with density of states (19 atoms, 5×5×5 k-mesh, 10×10×10 k-mesh for the density of states): 28 s on 16 vCPUs (AMD EPYC)."]}}